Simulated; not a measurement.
{"formula": "BaAl2Ti2O8", "space_group": "P-3", "property": "effective masses", "method": {"name": "r²SCAN without spin–orbit coupling or phonons, as the bare bands' conductivity masses, averaged over each edge's carriers at 300 K", "program": "The DFT code and BoltzTraP2 26.3.1"}, "notes": ["A carrier's mass is the harmonic mean over directions.", "The distance to the next band is the least at one k-point, among the states within 0.1 eV of the edge.", "The remaining notes are on the crystal's structure and ground state.", "In a wide-gap oxide of Ti, V, Nb, Ta, Mo or W, the gap in r²SCAN is typically 0 to 15% below the measured edge of absorption, by our tests."], "caution": "Some of these results are doubtful; see the notes after them.", "values": {"electron_mass_mₑ": 10, "electron_masses_by_direction_mₑ": {"in the ab plane": 8.1, "along c": 22}, "electron_density_of_states_mass_mₑ": 24, "effective_density_of_conduction_states_at_300_K_per_cm3": 2.9e+21, "conduction_bottom_at": "L", "distance_to_the_next_conduction_band_eV": 0.0, "hole_mass_mₑ": 5.0, "hole_masses_by_direction_mₑ": {"in the ab plane": 11, "along c": 2.3}, "hole_density_of_states_mass_mₑ": 11, "effective_density_of_valence_states_at_300_K_per_cm3": 8.9e+20, "valence_top_at": "L", "distance_to_the_next_valence_band_eV": 0.0}, "structure": {"cell": {"a": 5.543, "c": 7.996}, "sites": [["Ba", "1a", 0, 0, 0], ["Al", "2d", "1/3", "2/3", 0.2791], ["Ti", "2d", "1/3", "2/3", 0.716], ["O", "2d", "1/3", "2/3", 0.4961], ["O", "6g", 0.0062, 0.4122, 0.2012]], "relaxed_in": "r²SCAN", "starting_structure": "a calculated one, made by putting other elements into a structure from the Materials Project or the Crystallography Open Database and relaxing it with the learned potential PET-OMat"}, "ground_state": {"method": "r²SCAN", "program": "dft", "energy_above_hull_meV_per_atom": 60, "magnetic_order": "none"}, "notes_on_the_results": {"on_the_method": {"known_error": "We have no test on bands as narrow as its electrons' and holes', whose masses depend strongly on the functional, and whose real carriers often hop as small polarons."}}, "run_times": {"this_property": ["r²SCAN single point with band energies, 3 runs (13 atoms, 48 k-points): from 6 s (bands at 1 k-point) to 17 s (bands at 52 k-points) on 4 vCPUs (AMD EPYC), summing to 35 s.", "r²SCAN single point with band energies, 3 runs (13 atoms, 48 k-points): from 10 s (bands at 290 k-points) to 20 s (bands at 320 k-points) on 16 vCPUs (AMD EPYC), summing to 47 s.", "BoltzTraP2, band interpolation and Boltzmann transport (13 atoms, 11 bands, 349 irreducible k-points): 10 s on 4 vCPUs (AMD EPYC).", "Together these used 16 vCPU-minutes."]}}